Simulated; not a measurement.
{"formula": "Ti5Ge2Sb", "space_group": "I4/mcm", "property": "relaxed structure and formation energy", "method": {"name": "r²SCAN", "program": "dft", "known_error": "On alloys and other crystals with few anions or none in our tests, it missed measured formation enthalpies by 0.05 eV per atom and volumes by 1.5% on average. Its competing phases and elements may have used any of our builds. Put on one zero, their energies agreed within 0.13 meV per atom in nine of ten, but about one magnetic run in fifty ended in another state."}, "notes": ["A learned potential took the relaxation's first steps, and DFT finished it. No distortion of lower symmetry was looked for, except any that an order of spins or orbitals brings, so the crystal may be unstable against one.", "The values with spin–orbit coupling rest on a further run, with no atom moved. All the others leave it out.", "The hull is built from a list of measured and predicted phases of these elements, in the same method. Most of those were relaxed by a learned potential and then loosely by DFT, which in a few left the potential's cell as it was.", "In our tests the cohesive energies of 22 transition metals missed by 0.4 eV per atom on average, and a compound carries its elements' errors in proportion.", "The states at the Fermi level are averaged over about 0.1 eV.", "A label such as Ti1 counts that element's sites, in the structure's order.", "The formation energy is relative to ω-Ti (lower in r²SCAN than its usual form), diamond Ge and rhombohedral Sb.", "Our list of phases has no other structure of this formula, so none was compared."], "structure": {"cell": {"a": 6.707, "c": 12.012}, "sites": [["Ti", "4c", 0, 0, 0], ["Ti", "16l", 0.1587, 0.6587, 0.1482], ["Ge", "8h", 0.3603, 0.8603, 0], ["Sb", "4a", 0, 0, 0.25]], "relaxed_in": "r²SCAN", "before_relaxation": {"source": "a calculated one from the Alexandria database", "space_group": "I4/mcm", "cell": {"a": 6.743, "c": 12.012}, "sites": [["Ti", "4c", 0, 0, 0], ["Ti", "16l", 0.1579, 0.6579, 0.1488], ["Ge", "8h", 0.3597, 0.8597, 0], ["Sb", "4a", 0, 0, 0.25]]}}, "values": {"formation_energy_eV_per_atom": -0.678, "energy_above_hull_meV_per_atom": 26, "cohesive_energy_eV_per_atom": 4.89, "band_gap_eV": 0.0, "states_at_fermi_level_per_eV_per_atom": 0.93, "unenhanced_sommerfeld_coefficient_mJ_per_K2_per_mol_of_atoms": 2.19, "density_g_per_cm3": 6.22, "volume_Å3_per_atom": 16.88, "magnetic_order": "none", "formation_energy_with_spin_orbit_eV_per_atom": -0.677, "band_gap_with_spin_orbit_eV": 0.0, "states_at_fermi_level_with_spin_orbit_per_eV_per_atom": 0.93, "dimensions_of_bonding": 3, "is_polar": false, "nearest_neighbours_Å": {"Ti–Ge": 2.59, "Ti–Sb": 2.8}, "neighbours": {"Ti1": "4 Ge at 2.59 Å, 2 Sb at 3.00 Å and 8 Ti at 3.09 Å", "Ti2": "3 Ge (1 at 2.61 and 2 at 2.68 Å), 2 Sb at 2.80 Å and 6 Ti at 3.00 to 3.24 Å", "Ge": "8 Ti (2 at 2.59, 2 at 2.61 and 4 at 2.68 Å) and 1 Ge at 2.65 Å", "Sb": "10 Ti (8 at 2.80 and 2 at 3.00 Å)"}, "shortest_distances_of_other_pairs_Å": {"Ge–Sb": 3.97}, "lowest_mixture_of_other_formulas": [{"formula": "Ti5Ge3", "space_group": "P6_3/mcm", "share_of_atoms": 0.5, "formation_energy_eV_per_atom": -0.75, "structure_is_from": "the Materials Project"}, {"formula": "Ti5GeSb2", "space_group": "I4/mcm", "share_of_atoms": 0.5, "formation_energy_eV_per_atom": -0.657, "structure_is_from": "OQMD"}], "energy_above_that_mixture_meV_per_atom": 26}, "notes_on_the_results": {"notes": ["No lower state came from starting with parallel or opposed spins."]}, "run_times": {"relaxation_and_ground_state": ["The learned potential PET-MAD, first guess at the structure, which DFT may not use (16 atoms): 13 s on 4 vCPUs (Intel Xeon).", "r²SCAN single point, 8 runs (16 atoms): from 10 s (147 k-points, light settings) to 30 s (392 k-points) on 4 vCPUs, summing to 2.6 min.", "r²SCAN single point, 5 runs (spin-polarised, light settings): from 17 s to 34 s (both of those: 16 atoms, 147 k-points) on 16 vCPUs (AMD EPYC), summing to 1.9 min.", "r²SCAN relaxation (16 atoms, 147 k-points, 5 steps): 11 s on 16 vCPUs (AMD EPYC).", "r²SCAN single point with band energies (16 atoms, 200 k-points, bands at 90 k-points): 15 s on 16 vCPUs (AMD EPYC).", "r²SCAN single point with density of states (16 atoms, 75 k-points, 600-point k-mesh for the density of states): 10 s on 16 vCPUs (AMD EPYC).", "r²SCAN+SOC single point with density of states (16 atoms, 75 k-points, 600-point k-mesh for the density of states): 32 s on 16 vCPUs (AMD EPYC).", "Together these used 61 vCPU-minutes."]}}